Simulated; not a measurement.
{"formula": "RhIr2Zn3Ga3", "space_group": "P-62m", "property": "plasma frequency and Fermi velocity", "method": {"name": "r²SCAN", "program": "The DFT code and BoltzTraP2 26.3.1", "known_error": "In our tests on 28 metals, its plasma frequencies missed the measured ones by 13% in the median and were mostly too high, most of all in the magnets Fe and FeSn, at 1.7 and 2.6 times the measured."}, "notes": ["BoltzTraP2 interpolated the bands from 920 irreducible k-points. The sums over the Fermi surface are at 300 K, without spin–orbit coupling. The plasma frequency is Drude's, unscreened. All electrons are taken to have one mean free path λ, which isn't calculated. Correlations that make electrons heavier are left out."], "values": {"plasma_frequency_eV": 5.51, "rms_fermi_velocity_1e5_m_per_s": 6.7, "resistivity_times_mean_free_path_1e-16_ohm_m2": 11.3, "lowest_plasma_frequency_eV": 3.94, "highest_plasma_frequency_eV": 6.15, "resistivity_times_mean_free_path_along_best_axis_1e-16_ohm_m2": 9.38, "resistivity_times_mean_free_path_along_worst_axis_1e-16_ohm_m2": 19.2}, "structure": {"cell": {"a": 7.108, "c": 2.975}, "sites": [["Rh", "1a", 0, 0, 0], ["Ir", "2d", "1/3", "2/3", 0.5], ["Zn", "3f", 0.3841, 0, 0], ["Ga", "3g", 0.7127, 0, 0.5]], "relaxed_in": "r²SCAN", "starting_structure": "a calculated one from the Alexandria database"}, "ground_state": {"method": "r²SCAN", "program": "dft", "energy_above_hull_meV_per_atom": 109, "magnetic_order": "none"}, "notes_on_the_results": {"notes": ["The plasma frequency is 6.15 eV in the ab plane and 3.94 along c, with a root mean square of 5.51. On their own k-mesh, these sums have 0.37 states per eV and atom at the Fermi level.", "The resistivity times λ is 9.38 × 10⁻¹⁶ Ω m² in the ab plane and 19.2 along c, with a harmonic mean of 11.3."]}, "run_times": {"this_property": ["r²SCAN single point with band energies (9 atoms, 468 k-points, bands at 72 k-points): 19 s on 4 vCPUs (Intel Xeon).", "r²SCAN single point with band energies, 6 runs (9 atoms, 468 k-points): from 8 s (bands at 168 k-points) to 43 s (bands at 920 k-points) on 16 vCPUs, summing to 2.0 min.", "BoltzTraP2, band interpolation and Boltzmann transport, 4 runs (9 atoms, 6 bands): from 5 s (72 irreducible k-points) to 14 s (336 irreducible k-points) on 4 vCPUs (AMD EPYC), summing to 37 s.", "Together these used 35 vCPU-minutes."]}}